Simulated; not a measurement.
{"formula": "W2SeS3", "space_group": "P-6m2", "property": "infrared spectrum", "method": {"name": "r²SCAN+rVV10, from the harmonic vibrations at Γ and the Born charges, with the response to a field in r²SCAN", "program": "dft", "known_error": "In our tests of r²SCAN on 200 measured infrared and Raman lines of 41 crystals, half of the frequencies were within 1.6% and nine in ten within 7%, soft ones worst, but no intensity was compared with a measurement."}, "notes": ["By symmetry, the optical modes are 5A1′ + 5E″, seen in Raman spectra alone; 6A2″, seen in infrared spectra alone; and 6E′, seen in both Raman and infrared spectra.", "Only a few kinds of bond are examined in naming a mode's motion, so it may also stretch others.", "The lines are at their harmonic, transverse frequencies. Stability away from Γ wasn't calculated. Intensities are areas, averaged over directions and for a mole of the formula as it's written. A relative one has the largest as 100, and is null where symmetry forbids the line. Brackets give the direction of the field that is absorbed. Only the main shares of the kinetic energy are given.", "The values leave out spin–orbit coupling.", "The remaining notes are on the crystal's structure and ground state.", "With spin–orbit coupling a gap in r²SCAN+rVV10 is usually too narrow, so it needn't be nearer the real one than the gap without."], "caution": "Some of these results are doubtful; see the notes after them.", "structure": {"cell": {"a": 3.2, "c": 25.322}, "sites": [["W", "1a", 0, 0, 0], ["W", "1b", 0, 0, 0.5], ["W", "2h", "1/3", "2/3", 0.2457], ["Se", "2h", "1/3", "2/3", 0.4328], ["S", "2g", 0, 0, 0.1844], ["S", "2g", 0, 0, 0.307], ["S", "2h", "1/3", "2/3", 0.0613]], "relaxed_in": "r²SCAN+rVV10", "starting_structure": "a calculated one from the Alexandria database"}, "values": {"infrared_active_lines": 12, "strongest_line_cm-1": 253, "its_intensity_km_per_mol": 15.9, "total_intensity_km_per_mol": 30.5, "highest_polar_longitudinal_frequency_cm-1": 437, "lines": [{"frequency_cm-1": 16, "symmetry": "E′ (⊥ c)", "relative_intensity": 0, "raman_active": true, "kinetic_energy": "W 64%, Se 24%"}, {"frequency_cm-1": 18, "symmetry": "E″", "relative_intensity": null, "raman_active": true, "kinetic_energy": "W 74%, S 26%"}, {"frequency_cm-1": 24, "symmetry": "E′ (⊥ c)", "relative_intensity": 0, "raman_active": true, "kinetic_energy": "W 71%, S 21%"}, {"frequency_cm-1": 28, "symmetry": "A2″ (∥ c)", "relative_intensity": 0, "raman_active": false, "kinetic_energy": "W 64%, Se 25%"}, {"frequency_cm-1": 31, "symmetry": "A1′", "relative_intensity": null, "raman_active": true, "kinetic_energy": "W 75%, S 25%"}, {"frequency_cm-1": 42, "symmetry": "A2″ (∥ c)", "relative_intensity": 0, "raman_active": false, "kinetic_energy": "W 72%, S 21%"}, {"frequency_cm-1": 178, "symmetry": "E″", "relative_intensity": null, "raman_active": true, "kinetic_energy": "Se 100%", "motion": "stretches W–Se"}, {"frequency_cm-1": 253, "symmetry": "E′ (⊥ c)", "relative_intensity": 100, "raman_active": true, "kinetic_energy": "Se 54%, W 46%", "motion": "stretches W–Se"}, {"frequency_cm-1": 255, "symmetry": "A1′", "relative_intensity": null, "raman_active": true, "kinetic_energy": "Se 100%", "motion": "stretches W–Se"}, {"frequency_cm-1": 293, "symmetry": "E″", "relative_intensity": null, "raman_active": true, "kinetic_energy": "S 100%", "motion": "stretches W–S"}, {"frequency_cm-1": 294, "symmetry": "E′ (⊥ c)", "relative_intensity": 0, "raman_active": true, "kinetic_energy": "S 100%", "motion": "stretches W–S"}, {"frequency_cm-1": 295, "symmetry": "E″", "relative_intensity": null, "raman_active": true, "kinetic_energy": "S 100%", "motion": "stretches W–S"}, {"frequency_cm-1": 317, "symmetry": "A2″ (∥ c)", "relative_intensity": 7, "raman_active": false, "kinetic_energy": "Se 54%, W 46%", "motion": "stretches W–Se"}, {"frequency_cm-1": 351, "symmetry": "E′ (⊥ c)", "relative_intensity": 57, "raman_active": true, "kinetic_energy": "S 74%, W 26%", "motion": "stretches W–S"}, {"frequency_cm-1": 351, "symmetry": "E″", "relative_intensity": null, "raman_active": true, "kinetic_energy": "S 74%, W 26%", "motion": "stretches W–S"}, {"frequency_cm-1": 352, "symmetry": "E′ (⊥ c)", "relative_intensity": 0, "raman_active": true, "kinetic_energy": "S 74%, W 26%", "motion": "stretches W–S"}, {"frequency_cm-1": 420, "symmetry": "A1′", "relative_intensity": null, "raman_active": true, "kinetic_energy": "S 100%", "motion": "stretches W–S"}, {"frequency_cm-1": 422, "symmetry": "A2″ (∥ c)", "relative_intensity": 0, "raman_active": false, "kinetic_energy": "S 100%", "motion": "stretches W–S"}, {"frequency_cm-1": 424, "symmetry": "A1′", "relative_intensity": null, "raman_active": true, "kinetic_energy": "S 100%", "motion": "stretches W–S"}, {"frequency_cm-1": 433, "symmetry": "A2″ (∥ c)", "relative_intensity": 27, "raman_active": false, "kinetic_energy": "S 74%, W 26%", "motion": "stretches W–S"}, {"frequency_cm-1": 435, "symmetry": "A1′", "relative_intensity": null, "raman_active": true, "kinetic_energy": "S 75%, W 25%", "motion": "stretches W–S"}, {"frequency_cm-1": 437, "symmetry": "A2″ (∥ c)", "relative_intensity": 0, "raman_active": false, "kinetic_energy": "S 75%, W 25%", "motion": "stretches W–S"}]}, "ground_state": {"method": "r²SCAN+rVV10", "program": "dft", "energy_above_hull_meV_per_atom": 10, "magnetic_order": "none"}, "notes_on_the_results": {"notes": ["The Born charges, as means over directions and each element's atoms, are −0.52 for W, 0.46 for Se and 0.19 for S. A line's dipole needn't follow from the mean Born charges, since their principal values run from −1.18 to −0.35 for W.", "The lowest vibration at Γ, at 16 cm⁻¹, is too near zero to tell whether the crystal would distort.", "The remaining notes are on the crystal's structure and ground state.", "The crystal's relaxation began in space group P3m1 with 12 atoms in the primitive cell, and ended within 0.03 Å of the higher symmetry of space group P-6m2.", "At its size, the gap in r²SCAN+rVV10 is typically 20 to 40% too narrow, by our tests, and can be under half the real one."]}, "run_times": {"this_property": ["r²SCAN+rVV10 finite-difference Γ-point phonons with their ground state (12 atoms, 200 k-points): 1.9 min on 16 vCPUs (AMD EPYC).", "r²SCAN DFPT permittivity and Born charges with their ground state (12 atoms, 200 k-points, further k-points of its own for the field's response): 34 s on 16 vCPUs (AMD EPYC).", "Together these used 40 vCPU-minutes."]}}